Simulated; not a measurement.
{"material": "amorphous Hf₀.₆Ga₀.₄O₁.₅₄N₀.₁₇ on GaN", "family": "amorphous insulators on GaN and silicon carbide", "design": {"channel": "GaN", "host": "Hf", "guest": "Ga", "share": 0.4, "nitrogen": 0.1}, "what": "one cell of amorphous Hf₀.₆Ga₀.₄O₁.₅₄N₀.₁₇", "formula": "Ga16Hf24N6O63", "method": "Quenched from the melt with the learned potential PET-MAD, which also gave the vibrations, and relaxed with its cell in r²SCAN (our DFT code). The gap with vibrations is from one snapshot, so its difference from the gap at rest is noisy. A gap is at Γ. It passes over one filled level for every 20 anions, and up to as many empty ones that are spread over fewer than ten atoms. The optical permittivity is from r²SCAN in VASP.", "check_against_measurements": {"summary": "Barriers for holes were compared with 18 photoemission values from three groups, mostly of simple oxides on GaN. A change of insulator within one group's values was 0.63 eV off, against 1.03 eV for predicting no change, but among the metal oxides alone it was hardly better than predicting no change. Barriers for electrons failed the same check (1.6 eV off, no better than no change), and oxynitrides, the interface's own dipole and the other properties are unchecked.", "properties": {"barrier for holes": {"bar": "missed, with an error in a change of 0.63 eV, where 0.5 was allowed and predicting no change gives 1.03", "least_change_taken_as_resolved": "0.65 eV"}}, "failed": {"barrier for electrons": "an error in a change of 1.63 eV, against a bar of 0.50 and 1.60 for predicting no change"}}, "known_limit": "Against 12 measured cases on GaN and SiC, ten of this method's conduction edges were within about 0.8 eV, as often high as low. MgO's was about 3 eV too low, and that of an oxide of Al and Ti 1.5 eV too high. So a change in the barrier for electrons between insulators was no better than predicting none.", "caveats": ["By our own rule, a cell is partly crystallised if its cations' strongest Bragg peak is over half a perfect crystal's. Glassy ones have 0.15 to 0.4 of it, and some lie between.", "The hybrid's gaps of these glasses can miss those of real films by about 2 eV either way. Silica's is 9.9 eV against a measured 8.9 (Afanas'ev and Stesmans, 2000), and MgO's barriers on GaN are 2.3 eV for holes and 0.1 for electrons, against a measured 1.2 and 2.8 (Supardan and colleagues, 2019)."], "quench_ps": 13.8, "partly_crystallised": false, "density_g_cm3": 7.468, "optical_permittivity_zz": 3.953, "gap_ev": {"r2scan": 3.541, "hse06": 4.576, "dielectric_dependent_pbe0": 5.344, "dielectric_dependent_pbe0_with_vibrations": 5.085}, "cations": {"Ga": {"anions_around": 4.188, "median_bond_angstrom": 1.883}, "Hf": {"anions_around": 6.25, "median_bond_angstrom": 2.109}}, "largest_force_left_ev_angstrom": 0.043, "structure_from_learned_potential": {"lattice_angstrom": [[11.347, 0.0, 0.0], [0.0, 11.347, 0.0], [0.0, 0.0, 11.347]], "sites_fractional": [["Hf", 0.3902, 0.125, 0.7355], ["O", 0.9119, 0.0002, 0.656], ["N", 0.3692, 0.7822, 0.2176], ["Hf", 0.6087, 0.8894, 0.4588], ["Ga", 0.1411, 0.694, 0.439], ["Hf", 0.7932, 0.5154, 0.9479], ["O", 0.2075, 0.0139, 0.2286], ["Hf", 0.2629, 0.7992, 0.8709], ["Ga", 0.6613, 0.5242, 0.3993], ["O", 0.4268, 0.5033, 0.6093], ["Ga", 0.2981, 0.4969, 0.5177], ["N", 0.7145, 0.3803, 0.8222], ["O", 0.4186, 0.7483, 0.9547], ["Ga", 0.4639, 0.8351, 0.0906], ["Ga", 0.7697, 0.4082, 0.6621], ["Ga", 0.1261, 0.1288, 0.5336], ["Hf", 0.7106, 0.1865, 0.797], ["O", 0.0548, 0.6597, 0.0633], ["Hf", 0.0447, 0.8834, 0.6734], ["O", 0.9352, 0.5918, 0.8736], ["O", 0.5217, 0.598, 0.4262], ["O", 0.6533, 0.3913, 0.3069], ["O", 0.0814, 0.8093, 0.8259], ["Hf", 0.2233, 0.3924, 0.2302], ["O", 0.2297, 0.1609, 0.4075], ["O", 0.6384, 0.0459, 0.0901], ["Ga", 0.7531, 0.2715, 0.0535], ["O", 0.6212, 0.5581, 0.9738], ["O", 0.6874, 0.8625, 0.306], ["O", 0.9286, 0.956, 0.9378], ["N", 0.2054, 0.8653, 0.0287], ["O", 0.0625, 0.3242, 0.2923], ["O", 0.3948, 0.2189, 0.5823], ["O", 0.5184, 0.5699, 0.787], ["Hf", 0.0894, 0.1467, 0.2762], ["O", 0.0176, 0.5912, 0.4464], ["O", 0.9987, 0.0858, 0.4243], ["O", 0.4199, 0.9919, 0.0871], ["O", 0.2093, 0.4764, 0.6598], ["Ga", 0.555, 0.4164, 0.9017], ["O", 0.8746, 0.3055, 0.4378], ["O", 0.4454, 0.0095, 0.6009], ["N", 0.6959, 0.5227, 0.5669], ["Hf", 0.7448, 0.9471, 0.984], ["Hf", 0.3941, 0.1069, 0.4519], ["O", 0.1549, 0.7926, 0.5672], ["O", 0.7229, 0.1312, 0.3964], ["Hf", 0.4179, 0.6152, 0.2838], ["O", 0.3818, 0.4085, 0.8947], ["Ga", 0.6372, 0.0821, 0.2568], ["O", 0.6073, 0.7658, 0.7507], ["O", 0.8566, 0.3944, 0.0478], ["Ga", 0.5367, 0.3462, 0.1949], ["O", 0.2074, 0.4173, 0.4152], ["O", 0.7122, 0.9828, 0.5663], ["Hf", 0.1891, 0.7301, 0.1514], ["O", 0.1672, 0.4208, 0.0604], ["O", 0.258, 0.2364, 0.7739], ["O", 0.7053, 0.0014, 0.814], ["O", 0.7623, 0.1974, 0.1942], ["O", 0.5225, 0.0146, 0.3634], ["O", 0.7963, 0.7945, 0.8694], ["Ga", 0.5674, 0.6982, 0.8987], ["O", 0.9143, 0.4749, 0.6044], ["O", 0.2217, 0.6134, 0.8873], ["O", 0.4775, 0.7914, 0.5356], ["O", 0.7035, 0.7529, 0.5494], ["O", 0.4075, 0.4293, 0.2431], ["Hf", 0.2375, 0.2862, 0.9529], ["Hf", 0.5538, 0.6403, 0.6147], ["Hf", 0.0243, 0.3975, 0.4668], ["Hf", 0.8515, 0.6309, 0.5265], ["O", 0.1698, 0.0107, 0.6324], ["O", 0.8392, 0.854, 0.1081], ["Ga", 0.5003, 0.1433, 0.0596], ["Hf", 0.3309, 0.8659, 0.6095], ["O", 0.3377, 0.7151, 0.7158], ["Ga", 0.2794, 0.8905, 0.3047], ["O", 0.2375, 0.2291, 0.1467], ["Ga", 0.1442, 0.3299, 0.7042], ["O", 0.9891, 0.1104, 0.1465], ["O", 0.7771, 0.2325, 0.6413], ["O", 0.3655, 0.1553, 0.9586], ["Ga", 0.9753, 0.099, 0.9896], ["Hf", 0.3433, 0.5374, 0.7708], ["O", 0.3071, 0.9447, 0.447], ["Hf", 0.756, 0.8597, 0.7013], ["O", 0.7838, 0.6263, 0.3504], ["N", 0.5835, 0.3043, 0.0355], ["O", 0.13, 0.1338, 0.9516], ["O", 0.0996, 0.3722, 0.8548], ["O", 0.3263, 0.9427, 0.7834], ["O", 0.5727, 0.6387, 0.2024], ["O", 0.6204, 0.8107, 0.0352], ["Hf", 0.2488, 0.0363, 0.0588], ["O", 0.908, 0.7645, 0.6357], ["O", 0.2947, 0.6399, 0.4356], ["O", 0.2461, 0.5741, 0.21], ["Hf", 0.8458, 0.1132, 0.5264], ["Hf", 0.0846, 0.5259, 0.943], ["Ga", 0.7683, 0.278, 0.3286], ["O", 0.5028, 0.1892, 0.2306], ["O", 0.5408, 0.1833, 0.797], ["O", 0.1356, 0.7924, 0.3065], ["Hf", 0.7259, 0.7258, 0.1953], ["O", 0.8188, 0.1598, 0.9474], ["N", 0.0569, 0.2661, 0.5869], ["O", 0.822, 0.6443, 0.068], ["Hf", 0.9363, 0.7711, 0.9738]]}, "structure_after_r2scan": {"lattice_angstrom": [[11.241, -0.271, 0.439], [-0.271, 11.19, 0.206], [0.439, 0.206, 11.503]], "sites_fractional": [["Hf", 0.3843, 0.124, 0.7018], ["O", 0.921, 0.9998, 0.6606], ["N", 0.358, 0.7783, 0.2105], ["Hf", 0.6171, 0.9171, 0.4729], ["Ga", 0.1464, 0.6919, 0.4433], ["Hf", 0.7837, 0.5311, 0.9474], ["O", 0.189, 0.0038, 0.2224], ["Hf", 0.2588, 0.7916, 0.8648], ["Ga", 0.6588, 0.5104, 0.4135], ["O", 0.4239, 0.5006, 0.6129], ["Ga", 0.3013, 0.4902, 0.5221], ["N", 0.7045, 0.384, 0.8321], ["O", 0.403, 0.7425, 0.952], ["Ga", 0.4596, 0.8301, 0.081], ["Ga", 0.7608, 0.4108, 0.6716], ["Ga", 0.1406, 0.1383, 0.5216], ["Hf", 0.6957, 0.1863, 0.806], ["O", 0.0411, 0.6521, 0.0716], ["Hf", 0.0518, 0.8871, 0.6698], ["O", 0.9381, 0.602, 0.8774], ["O", 0.5224, 0.5891, 0.4213], ["O", 0.6488, 0.3767, 0.3238], ["O", 0.082, 0.8131, 0.8206], ["Hf", 0.225, 0.3889, 0.2369], ["O", 0.2346, 0.1678, 0.3825], ["O", 0.6437, 0.04, 0.0981], ["Ga", 0.7607, 0.2754, 0.0511], ["O", 0.6056, 0.5634, 0.9711], ["O", 0.7134, 0.8823, 0.3115], ["O", 0.9341, 0.9611, 0.9303], ["N", 0.1953, 0.8563, 0.0227], ["O", 0.0587, 0.3235, 0.3055], ["O", 0.3878, 0.2184, 0.5497], ["O", 0.5078, 0.5745, 0.7828], ["Hf", 0.0833, 0.1442, 0.2702], ["O", 0.0178, 0.5886, 0.445], ["O", 0.0084, 0.0828, 0.4325], ["O", 0.4153, 0.9872, 0.0871], ["O", 0.2016, 0.4687, 0.662], ["Ga", 0.548, 0.4148, 0.9139], ["O", 0.8658, 0.3139, 0.4472], ["O", 0.4632, 0.011, 0.57], ["N", 0.6918, 0.5235, 0.5729], ["Hf", 0.7451, 0.9458, 0.9782], ["Hf", 0.4039, 0.1161, 0.4124], ["O", 0.1613, 0.7948, 0.5628], ["O", 0.7628, 0.11, 0.3966], ["Hf", 0.4178, 0.6192, 0.2873], ["O", 0.3804, 0.4101, 0.9028], ["Ga", 0.695, 0.0434, 0.2517], ["O", 0.6071, 0.771, 0.7439], ["O", 0.8728, 0.4059, 0.0259], ["Ga", 0.5376, 0.3436, 0.2082], ["O", 0.2095, 0.4161, 0.4215], ["O", 0.7179, 0.9951, 0.5861], ["Hf", 0.1775, 0.7197, 0.1547], ["O", 0.1689, 0.4223, 0.0682], ["O", 0.266, 0.2372, 0.772], ["O", 0.7094, 0.0046, 0.8169], ["O", 0.7594, 0.206, 0.1976], ["O", 0.5523, 0.0278, 0.351], ["O", 0.8047, 0.7928, 0.8665], ["Ga", 0.5548, 0.7, 0.8908], ["O", 0.9096, 0.4779, 0.6117], ["O", 0.2023, 0.6051, 0.885], ["O", 0.4865, 0.7918, 0.5244], ["O", 0.7128, 0.7644, 0.5435], ["O", 0.4135, 0.4409, 0.2379], ["Hf", 0.2403, 0.2865, 0.9621], ["Hf", 0.552, 0.645, 0.6132], ["Hf", 0.0231, 0.3974, 0.477], ["Hf", 0.8526, 0.6352, 0.5256], ["O", 0.1877, 0.0195, 0.6209], ["O", 0.8358, 0.8536, 0.1029], ["Ga", 0.4973, 0.1396, 0.0861], ["Hf", 0.3377, 0.8649, 0.5946], ["O", 0.3369, 0.7118, 0.7084], ["Ga", 0.2733, 0.8901, 0.2948], ["O", 0.2196, 0.2289, 0.1495], ["Ga", 0.1371, 0.315, 0.7147], ["O", 0.9747, 0.1097, 0.1515], ["O", 0.7757, 0.2357, 0.655], ["O", 0.3691, 0.1679, 0.9828], ["Ga", 0.9731, 0.1004, 0.9949], ["Hf", 0.331, 0.5317, 0.7729], ["O", 0.32, 0.9465, 0.4264], ["Hf", 0.7647, 0.8621, 0.7012], ["O", 0.7873, 0.6225, 0.3542], ["N", 0.5893, 0.3033, 0.0498], ["O", 0.1343, 0.1274, 0.9561], ["O", 0.0995, 0.3627, 0.8664], ["O", 0.3293, 0.9389, 0.7638], ["O", 0.575, 0.6745, 0.2037], ["O", 0.607, 0.8206, 0.0005], ["Hf", 0.2448, 0.0281, 0.055], ["O", 0.914, 0.7649, 0.6313], ["O", 0.2994, 0.6412, 0.4402], ["O", 0.2386, 0.5698, 0.2204], ["Hf", 0.8604, 0.1223, 0.5404], ["Hf", 0.0601, 0.5051, 0.9639], ["Ga", 0.7705, 0.2688, 0.3378], ["O", 0.4589, 0.1956, 0.2439], ["O", 0.5292, 0.1753, 0.7739], ["O", 0.128, 0.7855, 0.3104], ["Hf", 0.74, 0.7276, 0.2147], ["O", 0.8203, 0.1628, 0.9486], ["N", 0.0515, 0.2566, 0.5949], ["O", 0.8067, 0.6386, 0.0766], ["Hf", 0.945, 0.7746, 0.9671]]}, "run_times": ["r²SCAN and HSE06 on the channel's crystal in our DFT code (4 atoms): 11 s on 16 vCPUs (Intel Xeon).", "melt, quench and vibrations of the glass with PET-MAD, 6 runs (109 atoms): 2,004 to 2,450 s each on 4 vCPUs (AMD EPYC).", "r²SCAN relaxation of the glass in our DFT code, 6 runs (109 atoms): 331 to 1,352 s each on 16 vCPUs (Intel Xeon).", "levels of the glass in our DFT code, once with HSE06 and twice with dielectric-dependent PBE0, 6 runs (109 atoms): 667 to 1,414 s each on 16 vCPUs (Intel Xeon).", "melt and quench of the insulator on the channel with PET-MAD, 10 runs (285 atoms): 552 to 1,284 s each on 16 vCPUs (AMD EPYC, Intel Xeon).", "r²SCAN relaxation of the stack in our DFT code, 10 runs (375 atoms): 332 to 1,032 s each on 16 vCPUs (AMD EPYC, Intel Xeon)."]}